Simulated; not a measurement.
{"material": "amorphous SiO₂/largely crystalline HfO₂ with an oxide layer of 75% Ta and 25% Y", "family": "dipole layers between amorphous silica and largely crystalline hafnia", "design": {"dopant": "Ta", "codopant": "Y", "share": 25}, "added_cations_1e14_per_cm2": {"Ta": 5.44, "Y": 1.81}, "method": "Learned potentials made this structure. NEP89 quenched the two films, and PET-MAD relaxed them, and then, with every mass set to 25 u, melted the middle of the stack at 5000 K, held it at 3200 K for 4.5 ps, cooled it to 1400 K in 9 ps and then to 100 K, and relaxed it. r²SCAN at 500 eV (PAW, Γ point, dipole correction) then relaxed it for up to 12 steps, towards 0.12 eV/Å. Atoms tagged 0 stayed where the potentials put them, and those tagged 2 moved as one body. The undoped stacks' and crystalline oxides' values were calculated beforehand in the DFT code, with the same PAW files. A threshold shift is the vacuum step of a blank, which is the same stack with a layer of HfO₂, less this stack's.", "check_against_measurements": "This method missed its check: for six elements, differences between mean shifts were 0.32 V off, where 0.25 was allowed and predicting no change gives 0.44. That supports a large change's direction, and not its size. The other quantities are unchecked. Measured with Y alone, in other stacks: −0.14 V for 0.1 nm of its oxide, and −0.22 V for 0.7 nm (Zheng et al., IEEE Transactions on Electron Devices, 2022).", "limits": "There is no silicon channel, gate metal or fixed charge, and the layer was put at the interface by hand. The potentials have no explicit long-range electrostatics. PET-MAD's energies favour large dipoles more than r²SCAN's do, so it probably exaggerates differences between layers. The slab's free faces can set its gap. The melt's height is fixed by an assumed volume for each oxide, which the added thickness mostly repeats.", "note": "This is one small glass. Its step scatters from glass to glass by 0.6 to 1.2 V, depending on the layer, so only the mean of many is a prediction. A state's shares are as the DFT code divides it among the atoms, and another division would give other shares.", "zero_of_the_shifts": "The blank only adds HfO₂ to HfO₂, which should shift nothing, yet its vacuum step lies 0.26 ± 0.05 V from that of the stack with no layer, for an unknown cause. So the zero of these shifts is unsure by about that much, and those from the blank were mostly more negative than the measured ones. This layer's mean shift is negative from the blank and positive from the stack with no layer, so the calculation doesn't show which way it moves a threshold.", "threshold_shift_of_all_cells_V": {"mean": -0.207, "standard_error": 0.069, "cells": 126, "mean_from_the_stack_with_no_layer": 0.056}, "r2SCAN": {"vacuum_step_hafnia_less_silica_eV": -1.682, "slab_gap_eV": 3.893, "highest_filled_state_shares": {"Si": 0.0, "O": 0.94, "Hf": 0.05, "Y": 0.0, "Ta": 0.0}, "lowest_empty_state_shares": {"Si": 0.0, "O": 0.36, "Hf": 0.05, "Y": 0.0, "Ta": 0.58}, "threshold_shift_V": 0.416, "largest_force_left_eV_per_angstrom": 0.066, "dopants": {"Ta": {"effective_coordination_number": 4.81, "oxygen_bond_angstrom": 1.933, "share_of_its_oxygens_on_Si": 0.33, "share_of_its_oxygens_on_Hf": 0.52}, "Y": {"effective_coordination_number": 5.81, "oxygen_bond_angstrom": 2.296, "share_of_its_oxygens_on_Si": 0.75, "share_of_its_oxygens_on_Hf": 0.25}}, "Si_O_Si_bridges": 40, "oxygens_on_one_Si": 16, "O_O_bonds": 0}, "structure_from_the_learned_potentials": {"cell_angstrom": [10.5, 10.5, 30.0], "elements": "Si O Si O O O O O O Si O O Si O O O Si O O O Si O O O Si O O O O O Si O Si Si Si Si Si Si O O O O O Si Si O O O Si O O Si O Si Si O O Si O Si O O O O Si O O O O O Si O O O O Hf O O O O Hf O O Hf O Hf Hf O O O O O Hf O Hf O Hf O Hf Hf Hf O Hf O Hf O Hf O Hf O O Hf O O Hf O Hf O O O O O O Hf Hf Hf Hf O O O O Hf O O O O O O O O O Hf O O Y Ta O Ta Y Ta O O O O Ta O O O O O O Ta O O Ta O O O O O", "tags": "11010110011110111000000011111010111100011100100100101001100110111001000112222112122212121111211211121212221122211211221112111221122222221111221211111111111111111111111111", "positions_angstrom": [[0.952, 3.951, 13.934], [1.797, 3.859, 12.545], [9.562, 9.841, 6.709], [10.287, 6.148, 11.364], [8.583, 8.67, 6.101], [0.45, 2.562, 14.534], [7.523, 0.656, 12.897], [3.155, 3.699, 8.264], [9.185, 4.072, 6.004], [6.687, 5.208, 10.962], [1.548, 7.891, 9.958], [5.825, 2.607, 13.144], [7.836, 7.839, 9.894], [2.905, 9.26, 7.996], [4.092, 7.91, 10.201], [2.924, 10.25, 10.236], [2.856, 8.795, 9.558], [1.441, 1.63, 7.7], [7.373, 2.01, 6.184], [2.531, 6.176, 7.714], [7.741, 3.559, 6.635], [5.068, 5.57, 7.994], [2.299, 7.861, 5.773], [6.284, 1.317, 8.455], [4.686, 8.219, 15.871], [1.448, 2.979, 10.004], [7.325, 8.666, 11.155], [6.064, 3.96, 10.099], [5.01, 0.657, 11.645], [8.574, 0.166, 7.726], [3.438, 0.29, 11.659], [7.752, 3.458, 8.291], [3.961, 6.579, 11.161], [6.795, 2.648, 9.367], [6.377, 2.902, 14.677], [6.354, 1.434, 12.099], [7.122, 0.737, 7.199], [2.515, 6.272, 6.096], [0.587, 4.054, 7.719], [8.988, 1.416, 18.959], [10.334, 2.201, 11.802], [3.403, 5.456, 10.132], [2.121, 0.061, 5.796], [1.067, 1.28, 6.131], [9.229, 5.643, 12.523], [4.037, 5.784, 5.619], [10.129, 0.573, 5.796], [9.47, 8.104, 9.913], [3.575, 5.255, 8.548], [0.416, 9.106, 7.221], [7.968, 2.871, 14.669], [7.108, 8.424, 6.8], [10.015, 4.616, 13.507], [5.492, 5.781, 6.433], [1.964, 9.177, 6.67], [3.15, 9.616, 12.723], [2.489, 1.535, 11.986], [1.657, 3.068, 8.436], [7.347, 8.009, 8.359], [1.366, 2.61, 11.554], [7.449, 6.258, 10.034], [6.373, 9.893, 6.64], [5.4, 5.937, 11.738], [7.894, 4.799, 12.017], [0.212, 7.657, 10.845], [0.985, 2.749, 5.422], [1.237, 5.369, 5.548], [7.189, 1.913, 10.765], [6.233, 7.219, 6.167], [6.572, 4.59, 6.107], [0.334, 4.105, 6.119], [8.79, 6.897, 13.438], [7.46, 7.22, 17.341], [2.29, 8.089, 22.758], [0.527, 3.155, 24.573], [4.039, 6.975, 23.045], [5.785, 5.569, 22.559], [8.166, 0.32, 16.506], [4.1, 4.274, 20.207], [7.543, 0.348, 24.51], [3.775, 7.861, 19.187], [4.035, 3.159, 24.571], [0.534, 0.346, 24.516], [4.033, 1.724, 23.046], [6.836, 4.293, 17.879], [0.539, 6.972, 23.051], [9.474, 5.196, 20.457], [7.531, 3.158, 24.569], [9.34, 3.786, 18.846], [1.712, 3.66, 17.856], [7.465, 1.613, 20.871], [7.416, 4.191, 20.514], [9.282, 4.308, 24.146], [2.317, 1.344, 18.948], [5.677, 5.43, 20.495], [2.278, 0.312, 22.561], [9.078, 0.135, 20.486], [2.254, 6.29, 18.746], [5.815, 0.321, 20.288], [2.281, 4.307, 24.146], [2.507, 0.184, 20.416], [5.783, 2.84, 22.751], [0.402, 7.636, 18.733], [4.032, 5.599, 24.512], [0.529, 1.722, 23.044], [4.045, 8.407, 24.573], [7.57, 7.944, 19.295], [0.563, 6.592, 20.836], [5.784, 4.309, 24.14], [7.539, 8.408, 24.571], [5.79, 8.092, 22.75], [10.165, 10.281, 15.948], [0.711, 3.979, 20.468], [9.282, 5.568, 22.565], [2.333, 5.135, 20.528], [6.25, 1.611, 18.542], [9.292, 9.56, 24.142], [9.293, 8.09, 22.758], [3.955, 8.269, 17.29], [0.48, 1.041, 20.741], [9.205, 6.535, 19.04], [0.544, 8.405, 24.578], [7.515, 6.725, 20.944], [9.294, 2.004, 13.486], [0.546, 2.214, 18.772], [7.534, 1.724, 23.04], [5.792, 9.557, 24.141], [3.505, 7.846, 14.784], [0.319, 1.153, 17.14], [5.786, 0.315, 22.559], [7.53, 5.6, 24.518], [7.539, 6.975, 23.045], [4.036, 0.348, 24.515], [2.28, 2.836, 22.761], [9.288, 0.315, 22.555], [2.275, 5.564, 22.563], [7.352, 9.503, 20.725], [4.133, 1.372, 20.971], [9.496, 9.007, 19.415], [1.896, 8.858, 19.484], [0.533, 5.597, 24.523], [2.29, 9.558, 24.147], [3.891, 6.711, 20.96], [9.281, 2.842, 22.753], [4.096, 5.65, 14.35], [6.87, 5.665, 16.529], [10.436, 8.494, 16.925], [6.43, 0.34, 16.894], [8.544, 9.134, 12.925], [9.711, 7.089, 15.494], [3.076, 6.754, 12.506], [1.404, 9.66, 14.882], [6.35, 9.627, 18.442], [8.806, 8.668, 15.129], [2.029, 5.176, 16.954], [5.651, 6.898, 19.138], [5.881, 4.425, 15.055], [0.376, 6.164, 16.966], [5.542, 9.584, 15.716], [0.751, 7.089, 14.454], [5.655, 6.928, 15.498], [1.955, 8.472, 13.654], [3.802, 5.451, 16.579], [1.936, 4.744, 14.978], [7.666, 2.912, 19.117], [9.752, 0.217, 14.012], [0.411, 8.577, 12.214], [4.264, 9.487, 20.21], [5.832, 1.835, 15.792], [8.509, 5.53, 15.705]]}, "structure_after_r2SCAN": {"cell_angstrom": [10.5, 10.5, 30.0], "elements": "Si O Si O O O O O O Si O O Si O O O Si O O O Si O O O Si O O O O O Si O Si Si Si Si Si Si O O O O O Si Si O O O Si O O Si O Si Si O O Si O Si O O O O Si O O O O O Si O O O O Hf O O O O Hf O O Hf O Hf Hf O O O O O Hf O Hf O Hf O Hf Hf Hf O Hf O Hf O Hf O Hf O O Hf O O Hf O Hf O O O O O O Hf Hf Hf Hf O O O O Hf O O O O O O O O O Hf O O Y Ta O Ta Y Ta O O O O Ta O O O O O O Ta O O Ta O O O O O", "tags": "11010110011110111000000011111010111100011100100100101001100110111001000112222112122212121111211211121212221122211211221112111221122222221111221211111111111111111111111111", "positions_angstrom": [[0.893, 3.857, 13.887], [1.784, 3.809, 12.531], [9.562, 9.841, 6.709], [10.291, 6.065, 11.293], [8.583, 8.67, 6.101], [0.399, 2.477, 14.5], [7.53, 0.571, 12.811], [3.155, 3.699, 8.264], [9.185, 4.072, 6.004], [6.664, 5.165, 10.913], [1.53, 7.835, 9.904], [5.788, 2.484, 13.058], [7.808, 7.795, 9.884], [2.905, 9.26, 7.996], [4.084, 7.891, 10.182], [2.848, 10.192, 10.264], [2.835, 8.76, 9.544], [1.441, 1.63, 7.7], [7.373, 2.01, 6.184], [2.531, 6.176, 7.714], [7.741, 3.559, 6.635], [5.068, 5.57, 7.994], [2.299, 7.861, 5.773], [6.284, 1.317, 8.455], [4.574, 8.051, 15.826], [1.438, 2.97, 9.999], [7.258, 8.602, 11.137], [6.016, 3.921, 10.065], [5.042, 0.51, 11.556], [8.574, 0.166, 7.726], [3.451, 0.226, 11.653], [7.752, 3.458, 8.291], [3.964, 6.56, 11.141], [6.792, 2.638, 9.349], [6.318, 2.768, 14.595], [6.353, 1.333, 12.018], [7.122, 0.737, 7.199], [2.515, 6.272, 6.096], [0.587, 4.054, 7.719], [8.802, 1.2, 18.892], [10.4, 2.062, 11.799], [3.396, 5.436, 10.128], [2.121, 0.061, 5.796], [1.067, 1.28, 6.131], [9.215, 5.553, 12.427], [4.037, 5.784, 5.619], [10.129, 0.573, 5.796], [9.439, 8.07, 9.94], [3.575, 5.255, 8.548], [0.416, 9.106, 7.221], [7.913, 2.765, 14.619], [7.108, 8.424, 6.8], [9.967, 4.517, 13.429], [5.492, 5.781, 6.433], [1.964, 9.177, 6.67], [3.118, 9.597, 12.755], [2.612, 1.555, 11.95], [1.657, 3.068, 8.436], [7.347, 8.009, 8.359], [1.41, 2.547, 11.534], [7.435, 6.21, 9.986], [6.373, 9.893, 6.64], [5.401, 5.91, 11.699], [7.881, 4.714, 11.932], [0.211, 7.587, 10.806], [0.985, 2.749, 5.422], [1.237, 5.369, 5.548], [7.212, 1.898, 10.736], [6.233, 7.219, 6.167], [6.572, 4.59, 6.107], [0.334, 4.105, 6.119], [8.768, 6.801, 13.339], [7.238, 7.073, 17.271], [2.066, 7.772, 22.666], [0.303, 2.838, 24.481], [3.815, 6.658, 22.953], [5.561, 5.251, 22.467], [8.019, 0.142, 16.443], [3.882, 4.02, 20.096], [7.32, 0.031, 24.418], [3.586, 7.622, 19.121], [3.811, 2.842, 24.48], [0.31, 0.029, 24.424], [3.809, 1.407, 22.955], [6.703, 4.117, 17.773], [0.315, 6.655, 22.96], [9.238, 4.97, 20.355], [7.307, 2.841, 24.477], [9.146, 3.582, 18.762], [1.572, 3.495, 17.884], [7.254, 1.342, 20.78], [7.175, 3.917, 20.432], [9.058, 3.991, 24.054], [2.083, 1.063, 18.844], [5.451, 5.166, 20.401], [2.054, -0.006, 22.47], [8.87, -0.107, 20.391], [2.072, 6.089, 18.684], [5.608, 0.08, 20.181], [2.057, 3.99, 24.055], [2.291, -0.079, 20.326], [5.559, 2.522, 22.66], [0.208, 7.408, 18.65], [3.808, 5.282, 24.421], [0.305, 1.404, 22.952], [3.822, 8.09, 24.481], [7.37, 7.713, 19.224], [0.347, 6.327, 20.746], [5.56, 3.992, 24.049], [7.315, 8.091, 24.479], [5.566, 7.774, 22.658], [10.042, 10.132, 15.902], [0.483, 3.722, 20.414], [9.058, 5.251, 22.474], [2.108, 4.866, 20.423], [6.041, 1.445, 18.44], [9.068, 9.243, 24.05], [9.069, 7.772, 22.666], [3.862, 8.083, 17.252], [0.271, 0.792, 20.681], [9.008, 6.304, 18.922], [0.32, 8.087, 24.487], [7.344, 6.426, 20.846], [9.265, 1.913, 13.431], [0.358, 2.021, 18.722], [7.311, 1.407, 22.948], [5.568, 9.24, 24.05], [3.376, 7.694, 14.766], [0.107, 1.08, 17.032], [5.563, -0.002, 22.467], [7.306, 5.283, 24.427], [7.315, 6.658, 22.954], [3.812, 0.031, 24.423], [2.056, 2.519, 22.669], [9.064, -0.003, 22.463], [2.052, 5.246, 22.471], [7.144, 9.245, 20.64], [3.919, 1.108, 20.872], [9.302, 8.771, 19.336], [1.701, 8.618, 19.408], [0.309, 5.28, 24.432], [2.067, 9.24, 24.055], [3.678, 6.432, 20.875], [9.057, 2.525, 22.661], [3.968, 5.503, 14.288], [6.75, 5.498, 16.43], [10.309, 8.328, 16.864], [6.278, 0.187, 16.8], [8.526, 9.043, 12.852], [9.645, 6.956, 15.385], [3.059, 6.715, 12.467], [1.326, 9.557, 14.879], [6.167, 9.471, 18.364], [8.725, 8.541, 15.046], [1.925, 4.982, 16.926], [5.461, 6.671, 19.092], [5.778, 4.28, 14.962], [0.28, 5.997, 16.856], [5.401, 9.422, 15.631], [0.699, 6.985, 14.371], [5.519, 6.759, 15.407], [1.908, 8.41, 13.63], [3.695, 5.28, 16.559], [1.853, 4.641, 14.941], [7.472, 2.692, 19.018], [9.699, 0.127, 13.984], [0.415, 8.497, 12.177], [4.069, 9.236, 20.133], [5.747, 1.689, 15.679], [8.392, 5.436, 15.607]]}, "run_times": ["melt and quench of 2 cells with the learned potential PET-MAD, 64 runs (170 atoms): 2,291 to 6,774 s each on 4 vCPUs (AMD EPYC, Intel Xeon).", "r²SCAN relaxation, 128 runs (170 atoms): 118 to 1,296 s each on 16 vCPUs (AMD EPYC, Intel Xeon).", "HSE06 single point, 4 runs (170 atoms): 442 to 1,157 s each on 16 vCPUs (AMD EPYC)."]}